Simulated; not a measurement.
{"formula": "ZnAl2O4", "space_group": "Fd-3m", "property": "vacancy", "of": {"defect": "Zn vacancy", "charge": 0}, "method": {"name": "r²SCAN supercell, relaxed in a fixed cell", "program": "dft", "known_error": "In 25 pure metals the vacancy's energy was 0.3 eV from the measured one on average and up to 1.1 eV off, and five vacancies other than O's in compounds with a gap were 0.2 to 1.1 eV too low; no alloy or metallic compound was checked, and of magnetic compounds only two oxides, whose O vacancies were 0.3 and 0.9 eV too high."}, "notes": ["It is in a supercell of 112 atoms that repeats every 11.4 Å.", "In the compound the chemical potential of Zn is at most its element's, and wherever it is lower, the vacancy costs less by as much.", "Only the neutral defect was calculated, though in a crystal with a gap a charged one may cost less.", "The remaining notes are on the crystal's structure and ground state.", "The gap in r²SCAN is typically 20 to 30% too narrow, by our tests."], "caution": "Some of these results are doubtful; see the notes after them.", "structure": {"origin_choice": 2, "cell": {"a": 8.079}, "sites": [["Zn", "8a", 0.125, 0.125, 0.125], ["Al", "16d", 0.5, 0.5, 0.5], ["O", "32e", 0.2641, 0.2641, 0.2641]], "relaxed_in": "r²SCAN", "starting_structure": "a measured one from the Crystallography Open Database"}, "values": {"formation_energy_with_its_atom_put_in_its_element_eV": 7.34, "the_same_with_no_atom_moved_eV": 7.64, "element_as": "hcp Zn (space group P6_3/mmc)", "change_of_net_moment_muB": 2.0}, "ground_state": {"method": "r²SCAN", "program": "dft", "energy_above_hull_meV_per_atom": 0, "magnetic_order": "none"}, "notes_on_the_results": {"notes": ["Relaxing moves the nearest atoms: 4 O by 0.08 Å outwards.", "The crystal's gap in r²SCAN is 4.77 eV, and the vacancy leaves 2.0 empty states in it, about 0.4 eV above the valence band. Its filled levels lie up to about 0.1 eV above the valence band.", "Many real oxides, nitrides and halides trap a hole on one or two anions beside a cation's vacancy, and a functional without exact exchange tends to spread it. So such a vacancy's empty levels may lie much deeper in the gap, and nothing here shows that it is a shallow acceptor.", "A learned potential (PET-OMat) gave DFT its first guess. It also pushed the atoms around this vacancy to look for other minima, and the lowest that it reached in that way led DFT to a higher form. A further starting structure for DFT had a new bond between two of the vacancy's anions. That gave no clearly lower form. Also relaxed: the same site from a pushed guess, 0.91 eV higher (its largest move is Zn's 1.74 Å and its shortest new contact is O–Zn at 2.11 Å)."]}, "run_times": {"this_property": ["The learned potential PET-OMat, relaxations of a supercell with a vacancy (111 atoms, 1 defect position): 75 s on 16 vCPUs (AMD EPYC).", "r²SCAN relaxation in a fixed cell, 7 runs (2×2×2 k-mesh): from 17 s (112 atoms, 5 steps) to 88 s (111 atoms, spin-polarised, 8 steps) on 16 vCPUs (AMD EPYC), summing to 5.5 min.", "r²SCAN single point, 14 runs (111 atoms, spin-polarised): from 21 s to 93 s (both of those: 2×2×2 k-mesh) on 16 vCPUs (AMD EPYC), summing to 9.9 min.", "r²SCAN single point, 2 runs (14 atoms): 6 s (128 k-points) and 7 s (4×4×4 k-mesh) on 4 vCPUs.", "Together these used 4.4 vCPU-hours.", "Its runs, timed or not, include those on the perfect crystal, but not any shared ones behind its element's energy."]}}